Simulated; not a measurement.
{"formula": "CsICl4", "space_group": "C2/c", "property": "relaxed structure and formation energy", "method": {"name": "r²SCAN+rVV10", "program": "dft"}, "notes": ["A learned potential took the relaxation's first steps, and DFT finished it. No distortion of lower symmetry was looked for, except any that an order of spins or orbitals brings, so the crystal may be unstable against one.", "The values with spin–orbit coupling rest on a further run, with no atom moved. All the others leave it out.", "The hull is built from a list of measured and predicted phases of these elements, in the same method. Most of those were relaxed by a learned potential and then loosely by DFT, which in a few left the potential's cell as it was.", "A label such as Cl1 counts that element's sites, in the structure's order.", "The formation energy is relative to bcc Cs, solid I₂ and Cl₂ molecules.", "The gap of a halide in r²SCAN+rVV10 is typically 25 to 35% too narrow, by our tests."], "values": {"formation_energy_eV_per_atom": -1.103, "energy_above_hull_meV_per_atom": 0, "cohesive_energy_eV_per_atom": 2.35, "band_gap_eV": 2.63, "gap_is_direct": false, "least_direct_gap_eV": 2.64, "density_g_per_cm3": 3.4, "volume_Å3_per_atom": 32.69, "magnetic_order": "none", "formation_energy_with_spin_orbit_eV_per_atom": -1.104, "band_gap_with_spin_orbit_eV": 2.55, "least_direct_gap_with_spin_orbit_eV": 2.55, "dimensions_of_bonding": 3, "is_polar": false, "nearest_neighbours_Å": {"I–Cl": 2.52, "Cs–Cl": 3.49}, "neighbours": {"Cs": "10 Cl at 3.49 to 3.69 Å", "I": "4 Cl (2 at 2.52 and 2 at 2.53 Å) [ICl₄ square]", "Cl1": "1 I at 2.52 Å and 3 Cs (1 at 3.49, 1 at 3.51 and 1 at 3.61 Å)", "Cl2": "1 I at 2.53 Å and 2 Cs at 3.66 and 3.69 Å"}, "lowest_mixture_of_other_formulas": [{"formula": "CsICl6", "space_group": "C2/c", "share_of_atoms": 0.667, "formation_energy_eV_per_atom": -0.889, "structure_is_by_analogy": true}, {"formula": "CsICl2", "space_group": "R-3m", "share_of_atoms": 0.333, "formation_energy_eV_per_atom": -1.385, "structure_is_from": "the Materials Project"}], "energy_above_that_mixture_meV_per_atom": -49}, "measured": ["Measured on CsICl4 (phase not stated): density 3.374 g/cm³.", "Measured on CsICl4 (phase not stated): density 3.374 g/cm³ (263 K)."], "structure": {"cell": {"a": 12.577, "b": 5.881, "c": 10.687, "beta": 97.01}, "sites": [["Cs", "4e", 0, 0.2502, 0.25], ["I", "4c", 0.25, 0.25, 0], ["Cl", "8f", 0.0523, 0.2478, 0.9251], ["Cl", "8f", 0.2238, 0.0772, 0.6464]], "relaxed_in": "r²SCAN+rVV10", "before_relaxation": {"source": "a calculated one from the Alexandria database", "space_group": "C2/c", "cell": {"a": 13.377, "b": 6.369, "c": 11.194, "beta": 102.74}, "sites": [["Cs", "4e", 0, 0.2379, 0.25], ["I", "4c", 0.25, 0.25, 0], ["Cl", "8f", 0.0564, 0.2557, 0.9306], ["Cl", "8f", 0.2353, 0.0394, 0.6504]]}}, "notes_on_the_results": {"notes": ["Another structure of this formula, one built by analogy with a form of KICl₄, in space group P2_1/c, lies 45 meV per atom above the crystal.", "No moments survive from a start with parallel spins.", "The band gap is indirect, from a point near k = (0.67, 0.31, 0.05) to the zone-boundary point k = (0.5, 0.5, −0.5). The least direct gap lies at a point near k = (0.46, 0.37, 0.14). Here k is in the reciprocal axes of the conventional cell."], "on_the_method": {"known_error": "On compounds with a large volume per atom in our tests, it missed measured formation enthalpies by 0.06 eV per atom and volumes by 1.7% on average. Its competing phases and elements may have used any of our builds. Put on one zero, their energies agreed within 0.13 meV per atom in nine of ten, but about one magnetic run in fifty ended in another state."}}, "run_times": {"relaxation_and_ground_state": ["The learned potential PET-MAD, first guess at the structure, which DFT may not use (12 atoms): 14 s on 4 vCPUs (AMD EPYC).", "r²SCAN+rVV10 single point, 2 runs (12 atoms): 12 s (16 k-points) and 29 s (24 k-points, spin-polarised) on 4 vCPUs (Intel Xeon).", "r²SCAN+rVV10 single point (12 atoms, 108 k-points): 10 s on 16 vCPUs (Intel Xeon).", "r²SCAN+rVV10 relaxation (12 atoms, 24 k-points, 7 steps): 7 s on 16 vCPUs (AMD EPYC).", "r²SCAN+rVV10 single point with band energies, 2 runs (12 atoms, 30 k-points): 6 s (bands at 48 k-points) and 9 s (bands at 66 k-points) on 16 vCPUs (AMD EPYC).", "r²SCAN+rVV10 single point with band energies (12 atoms, 30 k-points, bands at 17 k-points): 20 s on 4 vCPUs (Intel Xeon).", "r²SCAN+rVV10+SOC single point with band energies (12 atoms, 16 k-points, bands at 12 k-points): 12 s on 16 vCPUs (Intel Xeon).", "Together these used 17 vCPU-minutes."]}}